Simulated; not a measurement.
{"formula": "Ti3Co4Ge4", "space_group": "Immm", "property": "relaxed structure and formation energy", "method": {"name": "r²SCAN", "program": "dft", "known_error": "On magnetic metals in our tests, it missed measured formation enthalpies by 0.08 eV per atom and volumes by 2% on average. Its competing phases and elements may have used any of our builds. Put on one zero, their energies agreed within 0.13 meV per atom in nine of ten, but about one magnetic run in fifty ended in another state."}, "notes": ["A learned potential took the relaxation's first steps, and DFT finished it. No distortion of lower symmetry was looked for, except any that an order of spins or orbitals brings, so the crystal may be unstable against one.", "The hull is built from a list of measured and predicted phases of these elements, in the same method. Most of those were relaxed by a learned potential and then loosely by DFT, which in a few left the potential's cell as it was.", "In our tests the cohesive energies of 22 transition metals missed by 0.4 eV per atom on average, and a compound carries its elements' errors in proportion.", "The states at the Fermi level are averaged over about 0.1 eV.", "A label such as Ti1 counts that element's sites, in the structure's order.", "The formation energy is relative to ω-Ti (lower in r²SCAN than its usual form), ferromagnetic fcc Co (lower in r²SCAN than its usual form) and diamond Ge.", "Our list of phases has no other structure of this formula, so none was compared.", "r²SCAN puts the magnetic metals Cr, Fe and Co too low in energy beside many of their compounds, so one that has been made can seem unstable, most of all where that element is among its competing phases. In our tests, the formation energies of CoSb, Co₂P, Zr₂Co, HfCo₂, FeGe, FeSi and Cr₃Si lay about 0.1 to 0.2 eV per atom above measured ones, but those of Pt's alloys with Cr or Fe (CrPt₃, FePt, FePt₃ and Fe₃Pt) lay about as far below.", "r²SCAN can give a metal moments that are too large, or that the real one lacks, and can choose the wrong order."], "structure": {"cell": {"a": 3.74, "b": 6.471, "c": 12.446}, "sites": [["Ti", "2a", 0, 0, 0], ["Ti", "4j", 0.5, 0, 0.3727], ["Co", "8l", 0, 0.3006, 0.323], ["Ge", "4h", 0, 0.199, 0.5], ["Ge", "4i", 0, 0, 0.2171]], "relaxed_in": "r²SCAN", "before_relaxation": {"source": "a calculated one from the Alexandria database", "space_group": "Immm", "cell": {"a": 3.714, "b": 6.557, "c": 12.488}, "sites": [["Ti", "2a", 0, 0, 0], ["Ti", "4j", 0.5, 0, 0.3733], ["Co", "8l", 0, 0.2982, 0.323], ["Ge", "4h", 0, 0.1989, 0.5], ["Ge", "4i", 0, 0, 0.2159]]}}, "values": {"formation_energy_eV_per_atom": -0.444, "energy_above_hull_meV_per_atom": 53, "cohesive_energy_eV_per_atom": 4.85, "band_gap_eV": 0.0, "states_at_fermi_level_per_eV_per_atom": 0.43, "unenhanced_sommerfeld_coefficient_mJ_per_K2_per_mol_of_atoms": 1.01, "density_g_per_cm3": 7.39, "volume_Å3_per_atom": 13.69, "magnetic_order": "antiferromagnetic", "kind_of_order_is_decided_in_this_method": true, "net_moment_μB_per_formula_unit": 0.0, "dimensions_of_bonding": 3, "is_polar": false, "nearest_neighbours_Å": {"Co–Ge": 2.3, "Ti–Ge": 2.69}, "neighbours": {"Ti1": "6 Ge at 2.70 Å [octahedron]", "Ti2": "6 Ge (2 at 2.69 and 4 at 2.77 Å), 6 Co (2 at 2.76 and 4 at 2.77 Å) and 1 Ti at 3.17 Å", "Co": "4 Ge (1 at 2.30, 2 at 2.33 and 1 at 2.35 Å), 3 Co (1 at 2.58 and 2 at 2.69 Å) and 3 Ti (1 at 2.76 and 2 at 2.77 Å)", "Ge1": "2 Co at 2.30 Å (147° apart), 1 Ge at 2.58 Å and 6 Ti (2 at 2.70 and 4 at 2.77 Å)", "Ge2": "6 Co (4 at 2.33 and 2 at 2.35 Å) and 3 Ti (2 at 2.69 and 1 at 2.70 Å)"}, "lowest_mixture_of_other_formulas": [{"formula": "TiCoGe", "space_group": "Ima2", "share_of_atoms": 0.545, "formation_energy_eV_per_atom": -0.574, "structure_is_by_analogy": true}, {"formula": "Co2TiGe", "space_group": "Fm-3m", "share_of_atoms": 0.364, "formation_energy_eV_per_atom": -0.504, "structure_is_from": "the Materials Project"}, {"formula": "Ge", "share_of_atoms": 0.091}], "energy_above_that_mixture_meV_per_atom": 53}, "run_times": {"relaxation_and_ground_state": ["The learned potential PET-OMat, first guess at the structure, which DFT may not use (11 atoms): 7 s on 4 vCPUs (Intel Xeon).", "r²SCAN single point (11 atoms, 72 k-points, spin-polarised): 2.6 min on 4 vCPUs (AMD EPYC).", "r²SCAN relaxation, 3 runs (spin-polarised): from 32 s (11 atoms, 240 k-points, 7 steps) to 81 s (22 atoms, 150 k-points, 5 steps) on 16 vCPUs (AMD EPYC), summing to 2.6 min.", "r²SCAN single point, 4 runs (11 atoms, 288 k-points, light settings): from 12 s to 43 s (spin-polarised) on 4 vCPUs (AMD EPYC), summing to 1.9 min.", "r²SCAN single point, 20 runs (spin-polarised): from 13 s (11 atoms, 432 k-points, light settings) to 2.1 min (22 atoms, 216 k-points, light settings) on 16 vCPUs (AMD EPYC), summing to 11 min.", "r²SCAN single point with band energies (22 atoms, 384 k-points, bands at 232 k-points, spin-polarised): 3.0 min on 16 vCPUs (AMD EPYC).", "Together these used 4.7 vCPU-hours."]}}